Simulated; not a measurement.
{"formula": "Ti2FeIr2CuIn2", "space_group": "P-4m2", "property": "Mössbauer parameters", "of": {"nucleus": "193Ir"}, "method": {"name": "r²SCAN", "program": "dft", "known_error": "These runs use the DFT code's usual PAW data, as the ground state did."}, "notes": ["The hyperfine field rests on the calculated magnetic order, leaves out its orbital and dipolar parts, which can be as large, and isn't given as a value. It has hardly been tested at this nucleus, and may be several times off.", "Spin–orbit coupling is left out, which can move the gradients at and beside Ir and In. In our tests it moved some heavy elements' by next to nothing, and Bi's in Bi₂Se₃ by over half.", "The gradients are those of the magnetic state, whose order, uneven filling of the orbitals or slight distortion can give a site a gradient or an asymmetry that the structure's symmetry forbids.", "The remaining notes are on the crystal's structure and ground state.", "r²SCAN puts the magnetic metals Cr, Fe and Co too low in energy beside many of their compounds, so one that has been made can seem unstable, most of all where that element is among its competing phases.", "r²SCAN can give a metal moments that are too large, or that the real one lacks, and can choose the wrong order."], "structure": {"cell": {"a": 4.418, "c": 6.306}, "sites": [["Ti", "2g", 0, 0.5, 0.2423], ["Fe", "1a", 0, 0, 0], ["Ir", "1b", 0.5, 0.5, 0], ["Ir", "1d", 0, 0, 0.5], ["Cu", "1c", 0.5, 0.5, 0.5], ["In", "2g", 0, 0.5, 0.7475]], "relaxed_in": "r²SCAN", "starting_structure": "a calculated one from the Open Quantum Materials Database"}, "values": {"sites": {"Ir1": {"isomer_shift_mm_per_s": 0.73, "quadrupole_splitting_mm_per_s": 0.7, "Vzz_1e21_V_per_m2": 4.57, "asymmetry": 0, "Vzz_axis": "along c", "contact_hyperfine_field_T": null}, "Ir2": {"isomer_shift_mm_per_s": 0.39, "quadrupole_splitting_mm_per_s": -0.78, "Vzz_1e21_V_per_m2": -5.03, "asymmetry": 0, "Vzz_axis": "along c", "contact_hyperfine_field_T": null}}, "mean_isomer_shift_mm_per_s": 0.56}, "ground_state": {"method": "r²SCAN", "program": "dft", "energy_above_hull_meV_per_atom": 94, "magnetic_order": "antiferromagnetic"}, "notes_on_the_results": {"notes": ["The parameters are for atoms at rest. Velocities are for the γ ray of 73 keV. The splitting has the sign of eQVzz, for the ground level's tabulated quadrupole moment Q of +751 mb (Stone, IAEA, INDC(NDS)-0833, 2021). A site's number counts its element's sites in the structure's order.", "At Ir1 the calculation gives a contact hyperfine field of zero.", "At Ir2 the calculation gives a contact hyperfine field of size 13.4 T.", "By Löwdin's projections in the DFT code, Ir1's d orbitals hold 8.12 electrons, and dxy + dx²−y² − (dxz + dyz)/2 − dz² is −0.06, with z along the axis of Vzz; Ir2's d orbitals hold 8.19 electrons, and dxy + dx²−y² − (dxz + dyz)/2 − dz² is +0.05, with z along the axis of Vzz. These counts move charge from anions to cations, so they compare only between sites with like neighbours, and to about 0.03 electron. A positive imbalance makes Vzz more positive, but uneven p orbitals, which aren't counted, often outweigh it.", "The isomer shift is against Ir metal, from the density at the nucleus by a straight line that is fitted to the measured shifts of 7 sites. So few sites make the known error itself unsure, and five of them are complex ions, which we calculated in salts of our own choice."]}, "run_times": {"this_property": ["r²SCAN single point with electric field gradients (16 atoms, 700 k-points, spin-polarised): 1.9 min on 16 vCPUs (AMD EPYC).", "r²SCAN single point with electric field gradients on a coarser k-mesh as a check (16 atoms, 360 k-points, spin-polarised): 5.6 min on 4 vCPUs (Intel Xeon).", "r²SCAN single point (16 atoms, 360 k-points, spin-polarised): 50 s on 16 vCPUs (AMD EPYC).", "Together these used 67 vCPU-minutes."]}}